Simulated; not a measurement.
{"formula": "Sr2RuAuN", "space_group": "P4/mmm", "property": "Bader charges", "method": {"name": "r²SCAN, with Bader's analysis of the density", "program": "our DFT code", "known_error": "In our tests on over 100 crystals, our DFT code's and VASP's mean charges of an element differed by 0.01 e in the median, and by about 0.3 e at most, in perchlorates, where our DFT code's match a calculation with all the electrons."}, "notes": ["A Bader charge is not an oxidation state: in a salt it's usually smaller, and in an alloy it also counts how the atoms share the space.", "Our own script averages the atoms' charges, and gives any maximum of the density on a bond between two like atoms of a non-metal or metalloid to those atoms.", "Electrons between the atoms, as in an electride, count as an atom's unless the density has a maximum there.", "The values leave out spin–orbit coupling."], "values": {"mean_charges_e": {"Sr": 1.4, "Ru": -0.21, "Au": -1.16, "N": -1.42}, "mean_basin_volumes_Å3": {"Sr": 18.4, "Ru": 25.4, "Au": 34.6, "N": 13.3}}, "structure": {"cell": {"a": 5.397, "c": 3.776}, "sites": [["Sr", "2e", 0, 0.5, 0.5], ["Ru", "1a", 0, 0, 0], ["Au", "1c", 0.5, 0.5, 0], ["N", "1b", 0, 0, 0.5]], "relaxed_in": "r²SCAN", "starting_structure": "a calculated one from the Alexandria database"}, "ground_state": {"method": "r²SCAN", "program": "our DFT code", "energy_above_hull_meV_per_atom": 42, "magnetic_order": "none"}, "run_times": {"this_property": ["Our DFT code, r²SCAN single point with Bader charges (5 atoms, 784 k-points): 12 s on 4 vCPUs (AMD EPYC)."]}}